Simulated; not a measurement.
{"formula": "BaAu2Ga3", "space_group": "C2/m", "property": "Mössbauer parameters", "of": {"nucleus": "197Au"}, "method": {"name": "r²SCAN", "program": "dft", "known_error": "Those of linear gold(I) were 11 to 38% too small, and those of square-planar gold(III) up to 1.9 mm/s off, most of all where the measured one is near zero."}, "notes": ["Spin–orbit coupling is left out, which can move the gradients at and beside Au. In our tests it moved some heavy elements' by next to nothing, and Bi's in Bi₂Se₃ by over half.", "The line was fitted to shifts from −1.47 to +2.45 mm/s, so one outside that range may be further off."], "caution": "Some of these results are doubtful; see the notes after them.", "structure": {"cell": {"a": 16.164, "b": 4.479, "c": 8.13, "beta": 112.18}, "sites": [["Ba", "4i", 0.1476, 0, 0.0867], ["Au", "4i", 0.1712, 0, 0.6184], ["Au", "4i", 0.4851, 0, 0.8116], ["Ga", "4i", 0.0094, 0, 0.3491], ["Ga", "4i", 0.3221, 0, 0.5619], ["Ga", "4i", 0.3727, 0, 0.2655]], "relaxed_in": "r²SCAN", "starting_structure": "a calculated one from the Alexandria database"}, "values": {"sites": {"Au1": {"isomer_shift_mm_per_s": null, "quadrupole_splitting_mm_per_s": 1.49, "Vzz_1e21_V_per_m2": 12.9, "asymmetry": 0.77, "Vzz_axis": "at 78° to its shortest bond (to Ga)"}, "Au2": {"isomer_shift_mm_per_s": null, "quadrupole_splitting_mm_per_s": -0.43, "Vzz_1e21_V_per_m2": -4.01, "asymmetry": 0.06, "Vzz_axis": "along a (towards a neighbouring Ga)"}}}, "ground_state": {"method": "r²SCAN", "program": "dft", "energy_above_hull_meV_per_atom": 61, "magnetic_order": "none"}, "notes_on_the_results": {"notes": ["The parameters are for atoms at rest. Velocities are for the γ ray of 77.3 keV. The splitting has the sign of eQVzz, for the ground level's tabulated quadrupole moment Q of +547 mb (Stone, IAEA, INDC(NDS)-0833, 2021). A site's number counts its element's sites in the structure's order.", "At Au1 the isomer shift comes out as +3.92 mm/s.", "At Au2 the isomer shift comes out as +4.47 mm/s.", "At Au2, a coarser mesh of k-points changes the quadrupole splitting by 0.03 mm/s.", "By Löwdin's projections in the DFT code, Au1's d orbitals hold 9.54 electrons, and dxy + dx²−y² − (dxz + dyz)/2 − dz² is −0.06, with z along the axis of Vzz; Au2's d orbitals hold 9.59 electrons, and dxy + dx²−y² − (dxz + dyz)/2 − dz² is +0.03, with z along the axis of Vzz. These counts move charge from anions to cations, so they compare only between sites with like neighbours, and to about 0.03 electron. A positive imbalance makes Vzz more positive, but uneven p orbitals, which aren't counted, often outweigh it.", "The isomer shift is against a source in Pt, from the density at the nucleus by a straight line that is fitted to the measured shifts of 12 sites. It misses those by nearly a fifth of their range, so the shift isn't given as a value."]}, "run_times": {"this_property": ["r²SCAN single point with electric field gradients (12 atoms, 768 k-points): 41 s on 16 vCPUs (Intel Xeon).", "r²SCAN single point with electric field gradients on a coarser k-mesh as a check (12 atoms, 384 k-points): 61 s on 4 vCPUs (Intel Xeon).", "r²SCAN single point (12 atoms, 384 k-points): 31 s on 16 vCPUs (AMD EPYC).", "Together these used 23 vCPU-minutes."]}}